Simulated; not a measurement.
{"series": "Guests between the atoms in MoSi2 (P6_222)", "what_changes": "the guest", "about": "These values are gathered from the members' own records, and the series may have further members that aren't given here. A pair of members is compared in the methods that have both. The methods disagree on it if two put it in opposite orders, each by more than any stated margin, and it's otherwise too close to tell if one is within that margin. Signs are counted likewise. A percentage is null where the mean size is within the margin. Agreement between methods doesn't show that they're right.", "quantities": [{"quantity": "the donor level, at which it stops being positive, in eV below the conduction-band bottom", "methods_and_checks": ["Each member is one guest atom in a supercell at one k-point, corrected for the cell's size, and usually by a larger cell in r²SCAN, which in narrow gaps has four. With VASP its structures were searched for in PBEsol and relaxed in r²SCAN, with rVV10 where that is named. The hybrids HSE06 and DD-RSH-CAM, in our DFT code, start mainly from those and from each other's, and r²SCAN's levels are set against HSE06's band edges, so the three aren't independent. Spin–orbit coupling is left out. Where an element has several sites, members may be on different ones. A value that isn't settled is left out, and the members' own records have further doubts. On 104 measured levels r²SCAN was 14% of the gap off on average, which passed our mark. It missed on 3d metals on a site and in Ge. On 105 measured levels HSE06 was 13% of the gap off on average, which passed our mark. It missed on 3d metals on a site, on interstitials and in Ge. On 98 measured levels DD-RSH-CAM was 16% of the gap off on average, which passed our mark. It missed on 3d metals on a site, on interstitials, in Ge, on single acceptors, on interstitial hydrogen and on 3d metals. The tests of the method as it's run here weren't blind: the calculation, and our rules for which values count, were refined after results on those cases had been seen, though nothing was fitted to them. In earlier blind tests against measurement, all three passed our mark on hydrogen and missed it on single donors, and r²SCAN passed it on 3d metals and missed it on single acceptors. A level in the gap is never negative, so the tally of signs says nothing here."], "members": [{"member": "H", "note": "A hydrogen-like model gives it in each method.", "r²SCAN": 0.0, "HSE06": 0.0, "DD-RSH-CAM": 0.0}, {"member": "Li", "note": "A hydrogen-like model gives it in each method.", "r²SCAN": 0.0, "HSE06": 0.0, "DD-RSH-CAM": 0.0}, {"member": "B", "note": "It is (+1/−1) in HSE06. A hydrogen-like model gives it in DD-RSH-CAM. It isn't settled in r²SCAN.", "HSE06": 0.07, "DD-RSH-CAM": 0.0}, {"member": "C", "note": "None is counted, though there may be one, in r²SCAN. It isn't settled in HSE06 and DD-RSH-CAM."}, {"member": "N", "note": "None is counted, though there may be one, in r²SCAN. It isn't settled in HSE06 and DD-RSH-CAM."}, {"member": "O", "note": "None is counted, though there may be one, in r²SCAN. It isn't settled in HSE06 and DD-RSH-CAM."}, {"member": "F", "note": "It is (+1/−1) in each method.", "r²SCAN": 0.32, "HSE06": 0.37, "DD-RSH-CAM": 0.31}, {"member": "Na", "note": "At a charge of +1, 0 and −1 it has taken one Si's site in r²SCAN, so the atom without a site is the host's.", "r²SCAN": 0.3, "HSE06": 0.31, "DD-RSH-CAM": 0.23}, {"member": "Mg", "note": "It isn't settled in HSE06. It was also given starting structures that our other runs suggested, which other members may have lacked. At a charge of +2, +1 and 0 it has taken one Si's site in r²SCAN, so the atom without a site is the host's.", "r²SCAN": 0.26, "DD-RSH-CAM": 0.18}, {"member": "Al", "note": "A hydrogen-like model gives it in each method. At a charge of +3, +2 and +1 it has taken one Si's site in r²SCAN, so the atom without a site is the host's.", "r²SCAN": 0.0, "HSE06": 0.0, "DD-RSH-CAM": 0.0}, {"member": "P", "note": "It is (+1/−1) in r²SCAN and DD-RSH-CAM. It isn't settled in HSE06. HSE06 isn't given the part of the larger supercell's change that it has already gained.", "r²SCAN": 0.3, "DD-RSH-CAM": 0.32}, {"member": "Cl", "note": "It is (+1/−1) in each method.", "r²SCAN": 0.2, "HSE06": 0.24, "DD-RSH-CAM": 0.13}, {"member": "Ar", "note": "None is counted, though there may be one, in r²SCAN. It isn't settled in HSE06 and DD-RSH-CAM. It was also given starting structures that our other runs suggested, which other members may have lacked. At a charge of −2 and −4 it has taken one Si's site in r²SCAN, so the atom without a site is the host's. Its charges are probably the host's."}, {"member": "Ti", "note": "It is (+2/0) in each method.", "r²SCAN": 0.33, "HSE06": 0.42, "DD-RSH-CAM": 0.34}, {"member": "Cr", "note": "None was found in DD-RSH-CAM.", "r²SCAN": 0.35, "HSE06": 0.45}, {"member": "Mn", "note": "It is (+1/−1) in DD-RSH-CAM. None is counted, though there may be one, in r²SCAN and HSE06.", "DD-RSH-CAM": 0.32}, {"member": "Fe", "note": "None was found in DD-RSH-CAM. None is counted, though there may be one, in r²SCAN and HSE06."}, {"member": "Co", "note": "None was found in each method."}, {"member": "Ni", "note": "None was found in each method."}, {"member": "Cu", "note": "A hydrogen-like model gives it in r²SCAN and DD-RSH-CAM. A spread carrier makes it less sure in HSE06.", "r²SCAN": 0.0, "HSE06": 0.02, "DD-RSH-CAM": 0.0}, {"member": "Zn", "note": "It is (+2/0) in r²SCAN and HSE06. It isn't settled in DD-RSH-CAM.", "r²SCAN": 0.08, "HSE06": 0.12}, {"member": "As", "note": "It is (+1/−1) in r²SCAN. It isn't settled in HSE06 and DD-RSH-CAM. It was also given starting structures that our other runs suggested, which other members may have lacked. At a charge of +3 and +1 it has taken one Si's site in r²SCAN, so the atom without a site is the host's.", "r²SCAN": 0.1}, {"member": "Ru", "note": "None was found in each method."}, {"member": "Pd", "note": "None was found in r²SCAN and DD-RSH-CAM. It isn't settled in HSE06."}, {"member": "Ag", "note": "It is (+1/−1) in each method. At a charge of −1 it has taken one Si's site in r²SCAN, so the atom without a site is the host's.", "r²SCAN": 0.09, "HSE06": 0.07, "DD-RSH-CAM": 0.06}, {"member": "Ta", "note": "It is (+1/−1) in r²SCAN. It isn't settled in HSE06 and DD-RSH-CAM. It was also given starting structures that our other runs suggested, which other members may have lacked. At a charge of +1 and −1 it has taken one Mo's site in r²SCAN, so the atom without a site is the host's.", "r²SCAN": 0.33}, {"member": "W", "note": "It is (+2/0) in r²SCAN. It isn't settled in HSE06 and DD-RSH-CAM. It has no larger supercell. It was also given starting structures that our other runs suggested, which other members may have lacked. At a charge of 0 and −2 it has taken one Mo's site in r²SCAN, so the atom without a site is the host's.", "r²SCAN": 0.46}, {"member": "Pt", "note": "None was found in r²SCAN and DD-RSH-CAM. It isn't settled in HSE06."}, {"member": "Au", "note": "It is (+1/−1) in each method.", "r²SCAN": 0.08, "HSE06": 0.13, "DD-RSH-CAM": 0.06}], "agreement": {"margin": 0.05, "all methods": {"on_each_member's_sign": {"agree": 10, "disagree": 0, "too_close_to_tell": 5}, "on_each_pair's_order": {"agree": 70, "disagree": 0, "too_close_to_tell": 27}}, "DD-RSH-CAM against r²SCAN": {"on_each_member's_sign": {"agree": 8, "disagree": 0, "too_close_to_tell": 4}, "on_each_pair's_order": {"agree": 50, "disagree": 0, "too_close_to_tell": 16}, "mean_difference": -0.0208, "mean_absolute_difference_as_percent_of_the_mean_size": 16.5, "mean_absolute_difference_in_changes_between_members_as_percent_of_their_mean_size": 23.5}, "HSE06 against r²SCAN": {"on_each_member's_sign": {"agree": 8, "disagree": 0, "too_close_to_tell": 4}, "on_each_pair's_order": {"agree": 50, "disagree": 0, "too_close_to_tell": 16}, "mean_difference": 0.0317, "mean_absolute_difference_as_percent_of_the_mean_size": 24.0, "mean_absolute_difference_in_changes_between_members_as_percent_of_their_mean_size": 26.0}}}, {"quantity": "the acceptor level, at which it turns negative, in eV above the valence-band top", "methods_and_checks": ["Each member is one guest atom in a supercell at one k-point, corrected for the cell's size, and usually by a larger cell in r²SCAN, which in narrow gaps has four. With VASP its structures were searched for in PBEsol and relaxed in r²SCAN, with rVV10 where that is named. The hybrids HSE06 and DD-RSH-CAM, in our DFT code, start mainly from those and from each other's, and r²SCAN's levels are set against HSE06's band edges, so the three aren't independent. Spin–orbit coupling is left out. Where an element has several sites, members may be on different ones. A value that isn't settled is left out, and the members' own records have further doubts. On 104 measured levels r²SCAN was 14% of the gap off on average, which passed our mark. It missed on 3d metals on a site and in Ge. On 105 measured levels HSE06 was 13% of the gap off on average, which passed our mark. It missed on 3d metals on a site, on interstitials and in Ge. On 98 measured levels DD-RSH-CAM was 16% of the gap off on average, which passed our mark. It missed on 3d metals on a site, on interstitials, in Ge, on single acceptors, on interstitial hydrogen and on 3d metals. The tests of the method as it's run here weren't blind: the calculation, and our rules for which values count, were refined after results on those cases had been seen, though nothing was fitted to them. In earlier blind tests against measurement, all three passed our mark on hydrogen and missed it on single donors, and r²SCAN passed it on 3d metals and missed it on single acceptors. A level in the gap is never negative, so the tally of signs says nothing here."], "members": [{"member": "H", "note": "None was found in each method."}, {"member": "Li", "note": "None was found in each method."}, {"member": "B", "note": "It is (+1/−1) in HSE06. None was found in DD-RSH-CAM. It isn't settled in r²SCAN.", "HSE06": 0.47}, {"member": "C", "note": "It is (0/−2) in r²SCAN. It isn't settled in HSE06 and DD-RSH-CAM.", "r²SCAN": 0.22}, {"member": "N", "note": "None is counted, though there may be one, in r²SCAN. It isn't settled in HSE06 and DD-RSH-CAM."}, {"member": "O", "note": "It is (0/−2) in r²SCAN. It isn't settled in HSE06 and DD-RSH-CAM.", "r²SCAN": 0.46}, {"member": "F", "note": "It is (+1/−1) in each method.", "r²SCAN": 0.21, "HSE06": 0.17, "DD-RSH-CAM": 0.06}, {"member": "Na", "note": "None is counted, though there may be one, in each method. At a charge of +1, 0 and −1 it has taken one Si's site in r²SCAN, so the atom without a site is the host's."}, {"member": "Mg", "note": "None is counted, though there may be one, in r²SCAN and DD-RSH-CAM. It isn't settled in HSE06. It was also given starting structures that our other runs suggested, which other members may have lacked. At a charge of +2, +1 and 0 it has taken one Si's site in r²SCAN, so the atom without a site is the host's."}, {"member": "Al", "note": "None is counted, though there may be one, in each method. At a charge of +3, +2 and +1 it has taken one Si's site in r²SCAN, so the atom without a site is the host's."}, {"member": "P", "note": "It is (+1/−1) in r²SCAN and DD-RSH-CAM. It isn't settled in HSE06. HSE06 isn't given the part of the larger supercell's change that it has already gained.", "r²SCAN": 0.23, "DD-RSH-CAM": 0.04}, {"member": "Cl", "note": "It is (+1/−1) in each method.", "r²SCAN": 0.34, "HSE06": 0.3, "DD-RSH-CAM": 0.23}, {"member": "Ar", "note": "It is (0/−2) in r²SCAN. It isn't settled in HSE06 and DD-RSH-CAM. It was also given starting structures that our other runs suggested, which other members may have lacked. At a charge of −2 and −4 it has taken one Si's site in r²SCAN, so the atom without a site is the host's. Its charges are probably the host's.", "r²SCAN": 0.2}, {"member": "Ti", "note": "None is counted, though there may be one, in each method."}, {"member": "Cr", "note": "It is (0/−2) in HSE06.", "r²SCAN": 0.29, "HSE06": 0.21, "DD-RSH-CAM": 0.23}, {"member": "Mn", "note": "It is (+1/−1) in DD-RSH-CAM. It isn't settled in r²SCAN and HSE06.", "DD-RSH-CAM": 0.04}, {"member": "Fe", "note": "A spread carrier makes it less sure in DD-RSH-CAM. It isn't settled in r²SCAN and HSE06.", "DD-RSH-CAM": 0.26}, {"member": "Co", "note": "A hydrogen-like model gives it in each method.", "r²SCAN": 0.0, "HSE06": 0.0, "DD-RSH-CAM": 0.0}, {"member": "Ni", "note": "None was found in each method."}, {"member": "Cu", "note": "None was found in r²SCAN and DD-RSH-CAM. None is counted, though there may be one, in HSE06."}, {"member": "Zn", "note": "None is counted, though there may be one, in r²SCAN. It isn't settled in HSE06 and DD-RSH-CAM."}, {"member": "As", "note": "It is (+1/−1) in r²SCAN. It isn't settled in HSE06 and DD-RSH-CAM. It was also given starting structures that our other runs suggested, which other members may have lacked. At a charge of +3 and +1 it has taken one Si's site in r²SCAN, so the atom without a site is the host's.", "r²SCAN": 0.43}, {"member": "Ru", "note": "A hydrogen-like model gives it in each method.", "r²SCAN": 0.0, "HSE06": 0.0, "DD-RSH-CAM": 0.0}, {"member": "Pd", "note": "None was found in r²SCAN and DD-RSH-CAM. It isn't settled in HSE06."}, {"member": "Ag", "note": "It is (+1/−1) in each method. At a charge of −1 it has taken one Si's site in r²SCAN, so the atom without a site is the host's.", "r²SCAN": 0.45, "HSE06": 0.47, "DD-RSH-CAM": 0.3}, {"member": "Ta", "note": "It is (+1/−1) in r²SCAN. It isn't settled in HSE06 and DD-RSH-CAM. It was also given starting structures that our other runs suggested, which other members may have lacked. At a charge of +1 and −1 it has taken one Mo's site in r²SCAN, so the atom without a site is the host's.", "r²SCAN": 0.21}, {"member": "W", "note": "It is (0/−2) in r²SCAN. It isn't settled in HSE06 and DD-RSH-CAM. It has no larger supercell. It was also given starting structures that our other runs suggested, which other members may have lacked. At a charge of 0 and −2 it has taken one Mo's site in r²SCAN, so the atom without a site is the host's.", "r²SCAN": 0.39}, {"member": "Pt", "note": "None was found in r²SCAN and DD-RSH-CAM. It isn't settled in HSE06."}, {"member": "Au", "note": "It is (+1/−1) in each method.", "r²SCAN": 0.46, "HSE06": 0.41, "DD-RSH-CAM": 0.31}], "agreement": {"margin": 0.05, "all methods": {"on_each_member's_sign": {"agree": 5, "disagree": 0, "too_close_to_tell": 3}, "on_each_pair's_order": {"agree": 21, "disagree": 0, "too_close_to_tell": 7}}, "DD-RSH-CAM against r²SCAN": {"on_each_member's_sign": {"agree": 5, "disagree": 0, "too_close_to_tell": 3}, "on_each_pair's_order": {"agree": 22, "disagree": 0, "too_close_to_tell": 6}, "mean_difference": -0.101, "mean_absolute_difference_as_percent_of_the_mean_size": 40.9, "mean_absolute_difference_in_changes_between_members_as_percent_of_their_mean_size": 40.4}, "HSE06 against r²SCAN": {"on_each_member's_sign": {"agree": 5, "disagree": 0, "too_close_to_tell": 2}, "on_each_pair's_order": {"agree": 17, "disagree": 0, "too_close_to_tell": 4}, "mean_difference": -0.0271, "mean_absolute_difference_as_percent_of_the_mean_size": 13.1, "mean_absolute_difference_in_changes_between_members_as_percent_of_their_mean_size": 18.3}}}, {"quantity": "formation energy from the elements at 0 K, with the Fermi level in mid-gap, in eV", "methods_and_checks": ["The guest comes from its element at 0 K, and any atom that it replaces returns to its own, so no compound limits their chemical potentials. The Fermi level is in the middle of HSE06's gap, and each method has its own lowest charge there. The elements have r²SCAN's structures and magnetic orders in each method, but for weak moments and moves worth under 0.05 eV, and any change that r²SCAN found in a larger supercell is added in each. Unless it's noted otherwise, the r²SCAN and rev-vdW-DF2 values are VASP's, shifted by our DFT code's difference from it on single points in r²SCAN. The HSE06 value comes from the same code and supercells as its levels, with no dispersion forces. The rev-vdW-DF2 value comes from single points in VASP on r²SCAN's structures and spins, at each charge within 0.5 eV of the lowest in r²SCAN. HSE06's and rev-vdW-DF2's formation energies haven't been checked against measurements."], "members": [{"member": "H", "r²SCAN": 1.85, "HSE06": 1.86, "rev-vdW-DF2": 1.9}, {"member": "Li", "r²SCAN": 4.3, "HSE06": 4.33, "rev-vdW-DF2": 4.32}, {"member": "B", "note": "The charge in mid-gap is +3 in r²SCAN, +3 in HSE06, +1 in rev-vdW-DF2.", "r²SCAN": 3.77, "HSE06": 4.02, "rev-vdW-DF2": 3.95}, {"member": "C", "r²SCAN": 4.89, "rev-vdW-DF2": 4.37}, {"member": "N", "r²SCAN": 2.81, "rev-vdW-DF2": 2.56}, {"member": "O", "r²SCAN": 0.74, "rev-vdW-DF2": 0.63}, {"member": "F", "r²SCAN": 2.21, "HSE06": 2.41, "rev-vdW-DF2": 2.01}, {"member": "Na", "note": "The charge in mid-gap is 0 in r²SCAN, 0 in HSE06, −1 in rev-vdW-DF2. At a charge of +1, 0 and −1 it has taken one Si's site in r²SCAN, so the atom without a site is the host's.", "r²SCAN": 8.28, "HSE06": 8.66, "rev-vdW-DF2": 8.36}, {"member": "Mg", "note": "The charge in mid-gap is +1 in r²SCAN, 0 in rev-vdW-DF2. It was also given starting structures that our other runs suggested, which other members may have lacked. At a charge of +2, +1 and 0 it has taken one Si's site in r²SCAN, so the atom without a site is the host's.", "r²SCAN": 7.04, "rev-vdW-DF2": 7.19}, {"member": "Al", "note": "At a charge of +3, +2 and +1 it has taken one Si's site in r²SCAN, so the atom without a site is the host's.", "r²SCAN": 6.65, "HSE06": 6.98, "rev-vdW-DF2": 6.88}, {"member": "P", "note": "HSE06 isn't given the part of the larger supercell's change that it has already gained.", "r²SCAN": 7.14, "rev-vdW-DF2": 6.76}, {"member": "Cl", "note": "The charge in mid-gap is +1 in r²SCAN, +1 in HSE06, 0 in rev-vdW-DF2.", "r²SCAN": 8.99, "HSE06": 8.91, "rev-vdW-DF2": 8.49}, {"member": "Ar", "note": "It was also given starting structures that our other runs suggested, which other members may have lacked. At a charge of −2 and −4 it has taken one Si's site in r²SCAN, so the atom without a site is the host's. Its charges are probably the host's.", "r²SCAN": 14.75, "rev-vdW-DF2": 14.03}, {"member": "Ti", "note": "HSE06's value rests on elemental Ti, and a hybrid is poorly suited to a metal with partly filled d bands.", "r²SCAN": 7.07, "HSE06": 7.05, "rev-vdW-DF2": 6.94}, {"member": "Cr", "note": "The charge in mid-gap is 0 in r²SCAN, −2 in HSE06, −1 in rev-vdW-DF2. HSE06's value rests on elemental Cr, and a hybrid is poorly suited to a magnetic metal.", "r²SCAN": 6.37, "HSE06": 6.65, "rev-vdW-DF2": 5.97}, {"member": "Mn", "note": "The charge in mid-gap is −1 in r²SCAN, −2 in rev-vdW-DF2.", "r²SCAN": 4.54, "rev-vdW-DF2": 4.04}, {"member": "Fe", "note": "HSE06's value rests on elemental Fe, and a hybrid is poorly suited to a magnetic metal.", "r²SCAN": 3.42, "HSE06": 3.84, "rev-vdW-DF2": 2.79}, {"member": "Co", "note": "HSE06's value rests on elemental Co, and a hybrid is poorly suited to a magnetic metal.", "r²SCAN": 2.03, "HSE06": 2.08, "rev-vdW-DF2": 1.89}, {"member": "Ni", "note": "HSE06's value rests on elemental Ni, and a hybrid is poorly suited to a magnetic metal.", "r²SCAN": 1.88, "HSE06": 1.82, "rev-vdW-DF2": 2.08}, {"member": "Cu", "r²SCAN": 3.85, "HSE06": 4.11, "rev-vdW-DF2": 4.14}, {"member": "Zn", "r²SCAN": 5.94, "rev-vdW-DF2": 6.3}, {"member": "Ru", "note": "HSE06's value rests on elemental Ru, and a hybrid is poorly suited to a metal with partly filled d bands. The shift of VASP's values is 0.23 eV downwards.", "r²SCAN": 4.67, "HSE06": 4.1, "rev-vdW-DF2": 4.63}, {"member": "Pd", "r²SCAN": 4.31, "rev-vdW-DF2": 4.44}, {"member": "Ag", "note": "At a charge of −1 it has taken one Si's site in r²SCAN, so the atom without a site is the host's.", "r²SCAN": 7.39, "HSE06": 7.53, "rev-vdW-DF2": 7.47}, {"member": "Ta", "note": "It was also given starting structures that our other runs suggested, which other members may have lacked. At a charge of +1 and −1 it has taken one Mo's site in r²SCAN, so the atom without a site is the host's.", "r²SCAN": 7.96, "rev-vdW-DF2": 7.93}, {"member": "W", "note": "The charge in mid-gap is 0 in r²SCAN, −2 in rev-vdW-DF2. It has no larger supercell. It was also given starting structures that our other runs suggested, which other members may have lacked. At a charge of 0 and −2 it has taken one Mo's site in r²SCAN, so the atom without a site is the host's.", "r²SCAN": 8.8, "rev-vdW-DF2": 8.81}, {"member": "Pt", "r²SCAN": 3.96, "rev-vdW-DF2": 4.29}, {"member": "Au", "r²SCAN": 6.54, "HSE06": 6.62, "rev-vdW-DF2": 6.81}], "agreement": {"margin": 0.1, "all methods": {"on_each_member's_sign": {"agree": 28, "disagree": 0}, "on_each_pair's_order": {"agree": 349, "disagree": 9, "too_close_to_tell": 20}}, "rev-vdW-DF2 against r²SCAN": {"on_each_member's_sign": {"agree": 28, "disagree": 0}, "on_each_pair's_order": {"agree": 353, "disagree": 8, "too_close_to_tell": 17}, "mean_difference": -0.0775, "mean_absolute_difference_as_percent_of_the_mean_size": 4.6, "mean_absolute_difference_in_changes_between_members_as_percent_of_their_mean_size": 10.9}, "HSE06 against r²SCAN": {"on_each_member's_sign": {"agree": 16, "disagree": 0}, "on_each_pair's_order": {"agree": 113, "disagree": 1, "too_close_to_tell": 6}, "mean_difference": 0.106, "mean_absolute_difference_as_percent_of_the_mean_size": 4.0, "mean_absolute_difference_in_changes_between_members_as_percent_of_their_mean_size": 9.2}}}, {"quantity": "its charge with the Fermi level in mid-gap", "methods_and_checks": ["Each member is one guest atom in a supercell at one k-point, corrected for the cell's size, and usually by a larger cell in r²SCAN, which in narrow gaps has four. With VASP its structures were searched for in PBEsol and relaxed in r²SCAN, with rVV10 where that is named. The hybrids HSE06 and DD-RSH-CAM, in our DFT code, start mainly from those and from each other's, and r²SCAN's levels are set against HSE06's band edges, so the three aren't independent. Spin–orbit coupling is left out. Where an element has several sites, members may be on different ones. A value that isn't settled is left out, and the members' own records have further doubts. On 104 measured levels r²SCAN was 14% of the gap off on average, which passed our mark. It missed on 3d metals on a site and in Ge. On 105 measured levels HSE06 was 13% of the gap off on average, which passed our mark. It missed on 3d metals on a site, on interstitials and in Ge. On 98 measured levels DD-RSH-CAM was 16% of the gap off on average, which passed our mark. It missed on 3d metals on a site, on interstitials, in Ge, on single acceptors, on interstitial hydrogen and on 3d metals. The tests of the method as it's run here weren't blind: the calculation, and our rules for which values count, were refined after results on those cases had been seen, though nothing was fitted to them. In earlier blind tests against measurement, all three passed our mark on hydrogen and missed it on single donors, and r²SCAN passed it on 3d metals and missed it on single acceptors. In the tallies, a charge of 0 or two equal charges count as too close to tell."], "members": [{"member": "H", "r²SCAN": 1.0, "HSE06": 1.0, "DD-RSH-CAM": 1.0}, {"member": "Li", "r²SCAN": 1.0, "HSE06": 1.0, "DD-RSH-CAM": 1.0}, {"member": "B", "r²SCAN": 3.0, "HSE06": 3.0, "DD-RSH-CAM": 3.0}, {"member": "C", "r²SCAN": -2.0}, {"member": "N", "r²SCAN": -1.0}, {"member": "O", "r²SCAN": 0.0}, {"member": "F", "r²SCAN": -1.0, "HSE06": -1.0, "DD-RSH-CAM": -1.0}, {"member": "Na", "note": "At a charge of +1, 0 and −1 it has taken one Si's site in r²SCAN, so the atom without a site is the host's.", "r²SCAN": 0.0, "HSE06": 0.0, "DD-RSH-CAM": 0.0}, {"member": "Mg", "note": "It was also given starting structures that our other runs suggested, which other members may have lacked. At a charge of +2, +1 and 0 it has taken one Si's site in r²SCAN, so the atom without a site is the host's.", "r²SCAN": 1.0, "DD-RSH-CAM": 1.0}, {"member": "Al", "note": "At a charge of +3, +2 and +1 it has taken one Si's site in r²SCAN, so the atom without a site is the host's.", "r²SCAN": 1.0, "HSE06": 1.0, "DD-RSH-CAM": 1.0}, {"member": "P", "note": "HSE06 isn't given the part of the larger supercell's change that it has already gained.", "r²SCAN": -1.0, "DD-RSH-CAM": -1.0}, {"member": "Cl", "r²SCAN": 1.0, "HSE06": 1.0, "DD-RSH-CAM": 1.0}, {"member": "Ar", "note": "It was also given starting structures that our other runs suggested, which other members may have lacked. At a charge of −2 and −4 it has taken one Si's site in r²SCAN, so the atom without a site is the host's. Its charges are probably the host's.", "r²SCAN": -2.0}, {"member": "Ti", "r²SCAN": 0.0, "HSE06": 0.0, "DD-RSH-CAM": 0.0}, {"member": "Cr", "r²SCAN": 0.0, "HSE06": -2.0, "DD-RSH-CAM": 0.0}, {"member": "Mn", "r²SCAN": -1.0, "DD-RSH-CAM": -1.0}, {"member": "Fe", "r²SCAN": -2.0, "HSE06": -2.0, "DD-RSH-CAM": 0.0}, {"member": "Co", "r²SCAN": -1.0, "HSE06": -1.0, "DD-RSH-CAM": -1.0}, {"member": "Ni", "r²SCAN": 0.0, "HSE06": 0.0, "DD-RSH-CAM": 0.0}, {"member": "Cu", "r²SCAN": 1.0, "HSE06": 1.0, "DD-RSH-CAM": 1.0}, {"member": "Zn", "r²SCAN": 2.0}, {"member": "Ru", "r²SCAN": -2.0, "HSE06": -2.0, "DD-RSH-CAM": -2.0}, {"member": "Pd", "r²SCAN": 0.0, "DD-RSH-CAM": 0.0}, {"member": "Ag", "note": "At a charge of −1 it has taken one Si's site in r²SCAN, so the atom without a site is the host's.", "r²SCAN": 1.0, "HSE06": 1.0, "DD-RSH-CAM": 1.0}, {"member": "Ta", "note": "It was also given starting structures that our other runs suggested, which other members may have lacked. At a charge of +1 and −1 it has taken one Mo's site in r²SCAN, so the atom without a site is the host's.", "r²SCAN": -1.0}, {"member": "W", "note": "It has no larger supercell. It was also given starting structures that our other runs suggested, which other members may have lacked. At a charge of 0 and −2 it has taken one Mo's site in r²SCAN, so the atom without a site is the host's.", "r²SCAN": 0.0}, {"member": "Pt", "r²SCAN": 0.0, "DD-RSH-CAM": 0.0}, {"member": "Au", "r²SCAN": 1.0, "HSE06": 1.0, "DD-RSH-CAM": 1.0}], "agreement": {"all methods": {"on_each_member's_sign": {"agree": 14, "disagree": 0, "too_close_to_tell": 7}, "on_each_pair's_order": {"agree": 147, "disagree": 6, "too_close_to_tell": 57}}, "DD-RSH-CAM against r²SCAN": {"on_each_member's_sign": {"agree": 14, "disagree": 0, "too_close_to_tell": 7}, "on_each_pair's_order": {"agree": 150, "disagree": 4, "too_close_to_tell": 56}, "mean_difference": 0.0952, "mean_absolute_difference_as_percent_of_the_mean_size": 10.5, "mean_absolute_difference_in_changes_between_members_as_percent_of_their_mean_size": 14.5}, "HSE06 against r²SCAN": {"on_each_member's_sign": {"agree": 12, "disagree": 0, "too_close_to_tell": 4}, "on_each_pair's_order": {"agree": 87, "disagree": 2, "too_close_to_tell": 31}, "mean_difference": -0.125, "mean_absolute_difference_as_percent_of_the_mean_size": 12.5, "mean_absolute_difference_in_changes_between_members_as_percent_of_their_mean_size": 17.6}}}, {"quantity": "the distance from the guest to its nearest atom at that charge, in Å", "methods_and_checks": ["It is VASP's, in the first supercell, after a search in PBEsol, and wasn't checked against measurement. Each functional relaxes from the last one's structure, and stops once it's predicted to gain under 8 meV more (16 in r²SCAN, after its first step), so distances may be a few hundredths of an Å off its own minimum, or still the last one's."], "members": [{"member": "H", "r²SCAN": 1.79}, {"member": "Li", "r²SCAN": 2.0}, {"member": "B", "r²SCAN": 1.98}, {"member": "C", "r²SCAN": 1.79}, {"member": "N", "r²SCAN": 1.7}, {"member": "O", "r²SCAN": 1.66}, {"member": "F", "r²SCAN": 1.7}, {"member": "Na", "note": "At a charge of +1, 0 and −1 it has taken one Si's site in r²SCAN, so the atom without a site is the host's."}, {"member": "Mg", "note": "It was also given starting structures that our other runs suggested, which other members may have lacked. At a charge of +2, +1 and 0 it has taken one Si's site in r²SCAN, so the atom without a site is the host's."}, {"member": "Al", "note": "At a charge of +3, +2 and +1 it has taken one Si's site in r²SCAN, so the atom without a site is the host's.", "r²SCAN": 2.43}, {"member": "P", "note": "HSE06 isn't given the part of the larger supercell's change that it has already gained.", "r²SCAN": 2.11}, {"member": "Cl", "r²SCAN": 2.13}, {"member": "Ar", "note": "It was also given starting structures that our other runs suggested, which other members may have lacked. At a charge of −2 and −4 it has taken one Si's site in r²SCAN, so the atom without a site is the host's. Its charges are probably the host's.", "r²SCAN": 2.67}, {"member": "Ti", "r²SCAN": 2.23}, {"member": "Cr", "r²SCAN": 2.07}, {"member": "Mn", "r²SCAN": 2.07}, {"member": "Fe", "r²SCAN": 2.02}, {"member": "Co", "r²SCAN": 2.02}, {"member": "Ni", "r²SCAN": 2.04}, {"member": "Cu", "r²SCAN": 2.08}, {"member": "Zn", "r²SCAN": 2.13}, {"member": "Ru", "r²SCAN": 2.13}, {"member": "Pd", "r²SCAN": 2.15}, {"member": "Ag", "note": "At a charge of −1 it has taken one Si's site in r²SCAN, so the atom without a site is the host's.", "r²SCAN": 2.2}, {"member": "Ta", "note": "It was also given starting structures that our other runs suggested, which other members may have lacked. At a charge of +1 and −1 it has taken one Mo's site in r²SCAN, so the atom without a site is the host's.", "r²SCAN": 2.61}, {"member": "W", "note": "It has no larger supercell. It was also given starting structures that our other runs suggested, which other members may have lacked. At a charge of 0 and −2 it has taken one Mo's site in r²SCAN, so the atom without a site is the host's.", "r²SCAN": 2.47}, {"member": "Pt", "r²SCAN": 2.18}, {"member": "Au", "r²SCAN": 2.21}]}]}